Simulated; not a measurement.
{"formula": "Sr4NiSn8", "space_group": "Pmm2", "property": "electric field gradients and quadrupole couplings", "method": {"name": "r²SCAN", "program": "our DFT code", "known_error": "In our tests on 74 crystals, 83 quadrupole couplings of various elements lay typically 10% from the measured ones, and within 25% four times in five, though small ones can be far off."}, "notes": ["The gradients are for atoms at rest. Vzz is the tensor's principal value of largest size. A coupling is the size of eQVzz/h, for the isotope's tabulated quadrupole moment Q (Stone, IAEA, INDC(NDS)-0833, 2021). A site's number counts its element's sites in the structure's order.", "Spin–orbit coupling is left out, which can move the gradients at and beside Sn. In our tests it moved some heavy elements' by next to nothing, and Bi's in Bi₂Se₃ by over half.", "The gradient at Ni is less sure than the known error says. In our repeats of gradients over 0.3 × 10²¹ V/m² that passed our other checks, our DFT code's and VASP's sizes differed by over a quarter at 17 of 48 sites of Ni and 12 of 44 of Ir, against 4% of all others."], "caution": "Some of these results are doubtful; see the notes after them.", "structure": {"cell": {"a": 4.728, "b": 4.715, "c": 17.238}, "sites": [["Sr", "1a", 0, 0, 0], ["Sr", "1b", 0, 0.5, 0.4883], ["Sr", "1c", 0.5, 0, 0.175], ["Sr", "1d", 0.5, 0.5, 0.7034], ["Ni", "1a", 0, 0, 0.7998], ["Sn", "1a", 0, 0, 0.3289], ["Sn", "1a", 0, 0, 0.6505], ["Sn", "1b", 0, 0.5, 0.2034], ["Sn", "1b", 0, 0.5, 0.8597], ["Sn", "1c", 0.5, 0, 0.5476], ["Sn", "1c", 0.5, 0, 0.8552], ["Sn", "1d", 0.5, 0.5, 0.3255], ["Sn", "1d", 0.5, 0.5, 0.9833]], "relaxed_in": "r²SCAN", "starting_structure": "a calculated one from the Alexandria database"}, "values": {"sites": {"Sr1": {"Vzz_1e21_V_per_m2": 3.03, "asymmetry": 0.12, "isotope": "87Sr", "quadrupole_coupling_size_MHz": 22.4, "highest_NQR_line_MHz": 3.72}, "Sr2": {"Vzz_1e21_V_per_m2": 1.2, "asymmetry": 0.91, "isotope": "87Sr", "quadrupole_coupling_size_MHz": 8.84, "highest_NQR_line_MHz": 1.37}, "Sr3": {"Vzz_1e21_V_per_m2": 2.93, "asymmetry": 0.09, "isotope": "87Sr", "quadrupole_coupling_size_MHz": 21.6, "highest_NQR_line_MHz": 3.6}, "Sr4": {"Vzz_1e21_V_per_m2": -0.68, "asymmetry": 0.65, "isotope": "87Sr", "quadrupole_coupling_size_MHz": 4.99, "highest_NQR_line_MHz": 0.802}, "Ni": {"Vzz_1e21_V_per_m2": -3.03, "asymmetry": 0.18, "Vzz_axis": "along c (towards a neighbouring Sn)", "isotope": "61Ni", "quadrupole_coupling_size_MHz": 11.9, "highest_NQR_line_MHz": 5.98}, "Sn1": {"Vzz_1e21_V_per_m2": -9.46, "asymmetry": 0.5}, "Sn2": {"Vzz_1e21_V_per_m2": 7.99, "asymmetry": 0.05}, "Sn3": {"Vzz_1e21_V_per_m2": 7.03, "asymmetry": 0.34}, "Sn4": {"Vzz_1e21_V_per_m2": 19.9, "asymmetry": 0.49}, "Sn5": {"Vzz_1e21_V_per_m2": -14.8, "asymmetry": 0.44}, "Sn6": {"Vzz_1e21_V_per_m2": 20.3, "asymmetry": 0.75}, "Sn7": {"Vzz_1e21_V_per_m2": -8.85, "asymmetry": 0.87}, "Sn8": {"Vzz_1e21_V_per_m2": 6.67, "asymmetry": 0.52}}}, "ground_state": {"method": "r²SCAN", "program": "our DFT code", "energy_above_hull_meV_per_atom": 132, "magnetic_order": "none"}, "notes_on_the_results": {"notes": ["By Löwdin's projections, Ni's d orbitals hold 8.94 electrons, and dxy + dx²−y² − (dxz + dyz)/2 − dz² is −0.08, with z along the axis of Vzz. These counts move charge from anions to cations, so they compare only between sites with like neighbours, and to about 0.03 electron. A positive imbalance makes Vzz more positive, but uneven p orbitals, which aren't counted, often outweigh it.", "At Sr1, Sr2, Sr3, Sr4, Sn1, Sn2, Sn3, Sn4, Sn5, Sn6, Sn7 and Sn8, a coarser mesh of k-points may change the gradient by up to a quarter, or by 0.04 × 10²¹ V/m² where it is small.", "Where the asymmetry is near 1, Vzz's sign and axis say little."]}, "run_times": {"this_property": ["Our DFT code, r²SCAN single point with electric field gradients, 2 runs (13 atoms): 23 s (256 k-points) and 38 s (484 k-points) on 16 vCPUs (AMD EPYC).", "Our DFT code, r²SCAN single point (13 atoms, 256 k-points): 29 s on 16 vCPUs (AMD EPYC).", "Together these used 24 vCPU-minutes."]}}